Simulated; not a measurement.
{"formula": "Sr2Cu3AlGe4", "space_group": "P-4m2", "property": "Bader charges", "method": {"name": "r²SCAN, with Bader's analysis of the density", "program": "our DFT code", "known_error": "In our tests on over 100 crystals, our DFT code's and VASP's mean charges of an element differed by 0.01 e in the median, and by about 0.3 e at most, in perchlorates, where our DFT code's match a calculation with all the electrons."}, "notes": ["Sites are numbered by element in the order of the structure's list, and are given only where an element's atoms differ by 0.05 e or more.", "A Bader charge is not an oxidation state: in a salt it's usually smaller, and in an alloy it also counts how the atoms share the space.", "Our own script averages the atoms' charges, and gives any maximum of the density on a bond between two like atoms of a non-metal or metalloid to those atoms.", "Electrons between the atoms, as in an electride, count as an atom's unless the density has a maximum there."], "structure": {"cell": {"a": 4.183, "c": 10.765}, "sites": [["Sr", "2g", 0, 0.5, 0.2561], ["Cu", "1a", 0, 0, 0], ["Cu", "2g", 0, 0.5, 0.6292], ["Al", "1b", 0.5, 0.5, 0], ["Ge", "1c", 0.5, 0.5, 0.5], ["Ge", "1d", 0, 0, 0.5], ["Ge", "2g", 0, 0.5, 0.8606]], "relaxed_in": "r²SCAN", "starting_structure": "a calculated one from the Alexandria database"}, "values": {"mean_charges_e": {"Sr": 1.37, "Cu": -0.26, "Al": 1.63, "Ge": -0.9}, "charges_of_unlike_sites_e": {"Cu1": -0.19, "Cu2": -0.29, "Ge1": -0.33, "Ge2": -0.32, "Ge3": -1.47}, "mean_basin_volumes_Å3": {"Sr": 17.9, "Cu": 16.2, "Al": 9.4, "Ge": 23.7}}, "ground_state": {"method": "r²SCAN", "program": "our DFT code", "energy_above_hull_meV_per_atom": 29, "magnetic_order": "none"}, "run_times": {"this_property": ["Our DFT code, r²SCAN single point with Bader charges (10 atoms, 486 k-points): 50 s on 4 vCPUs (AMD EPYC)."]}}